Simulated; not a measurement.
{"formula": "NbPd2Al3", "space_group": "P4/mmm", "property": "optical response and colour of a metal", "method": {"name": "r²SCAN", "program": "dft", "known_error": "In our tests on 21 metals, its reflectance near 633 nm missed the measured one by 4 percentage points in the median, but by 19 to 28 in copper, TiN and AuAl₂, and in an earlier test by 38 in VN."}, "notes": ["The spectrum is that of independent particles, without local fields or spin–orbit coupling. The free electrons' damping isn't calculated, but taken as 0.1 eV. The transitions between bands are smeared by 0.1 eV, and their lifetimes, which would smooth peaks and dips, are left out.", "A reflectance is a flat surface's at normal incidence, and the colour is that of its mirror reflection in daylight. They and ε are means over polarisations. The film is free-standing and has that mean ε, and the sunlight is AM1.5G. The sphere is far smaller than the wavelength, and a value for a range is a mean over photon energy. The dip is the lowest clear local minimum from 390 to 750 nm, and its place is only rough.", "The lowest plasmon is taken as the first energy at which ε₁ rises through zero with an ε₂ under 2, or under 5 if that zero is sharp. The strongest peak of energy loss can lie far higher. Over 8 eV ε₁ often grazes zero, so the plasmon can be many eV wide, and another zero could have counted. Its energy hasn't been tested against measurement."], "structure": {"cell": {"a": 2.955, "c": 10.311}, "sites": [["Nb", "1a", 0, 0, 0], ["Pd", "2g", 0, 0, 0.343], ["Al", "1d", 0.5, 0.5, 0.5], ["Al", "2h", 0.5, 0.5, 0.1904]], "relaxed_in": "r²SCAN", "starting_structure": "a calculated one from the Alexandria database"}, "values": {"unscreened_plasma_energy_of_free_electrons_eV": 5.0, "least_unscreened_plasma_energy_over_polarisations_eV": 4.86, "polarisation_of_plasmon_and_onset": "none, as they are those of the mean ε", "lowest_plasmon_eV": 18.39, "interband_onset_eV": null, "reflectance_percent": {"450 nm": 44, "550 nm": 56, "633 nm": 59, "650 nm": 59}, "permittivity_at_633_nm": {"ε1": -3.5, "ε2": 22}, "dip_in_reflectance": {"wavelength_nm": 430, "reflectance_percent": 44}, "interband_ε2": {"0.5 eV": 41, "0.75 eV": 35, "1 eV": 35, "1.25 eV": 30, "1.5 eV": 23, "2 eV": 21, "3 eV": 14, "5 eV": 7.0}, "plasmonic_quality_−ε1/ε2_at_633_nm": 0.16, "colour_CIELAB": {"L*": 79, "a*": 1, "b*": 11, "C*": 11}, "sunlight_absorbed_by_an_opaque_piece_percent": 40, "daylight_through_a_10_nm_film_percent": 27, "width_of_hyperbolic_range_eV": 0.0, "absorption_of_a_small_sphere_in_water_um2_per_um3": {"400 to 700 nm": 17, "700 to 1350 nm": 5.2}, "mean_interband_ε2_from_800_to_2500_nm": 33}, "ground_state": {"method": "r²SCAN", "program": "dft", "energy_above_hull_meV_per_atom": 62, "magnetic_order": "none"}, "notes_on_the_results": {"notes": ["The free electrons' plasma energy is 5.00 eV (4.9 across c and 5.3 along c). The mean ε₁ first rises through zero at 2.64 eV, but with an ε₂ of 12 that is too damped to count as a plasmon. The lowest zero that is sharp, or has little loss, is the plasmon at 18.39 eV.", "The mean ε₂ of the transitions between bands is already over 1 at 0.3 eV, the lowest energy that is looked at, so no onset is given. A clear window, in which it stays under 1 just above the plasmon, is looked for only where the plasmon lies under 5 eV.", "The absorption of a small sphere of it in water has no strong, clear peak between 0.5 and 5 eV, but rises to 67 μm² per μm³ by 5 eV. The sphere's plasmon needs ε₁ near −3.5 and a small ε₂.", "From 2.82 eV to 3.37 eV, ε₁ is negative for one polarisation and positive for another, and that is the widest of several such stretches. But to count as hyperbolic it has to be larger in size than ε₂ in both, and no such range is 0.05 eV wide. Within that stretch it comes nearest at 3.08 eV, where ε is 3.4 + 14i across c and −3.6 + 15i along c."]}, "run_times": {"this_property": ["r²SCAN single point with independent-particle optics (6 atoms, 726 k-points, 363-point k-mesh for the optics, 74 bands, k·p interpolation between the k-points): 40 s on 4 vCPUs (AMD EPYC)."]}}